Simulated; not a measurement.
{"formula": "Mo2NiPd8", "space_group": "C2/m", "property": "altermagnetism and spin splitting", "method": {"name": "r²SCAN", "program": "dft", "known_error": "Its classing of a given order agreed with a second analysis for all 137 antiferromagnets in our tests, so it is as sure as the calculated order and structure."}, "notes": ["The remaining notes are on the crystal's structure and ground state.", "r²SCAN can give a metal moments that are too large, or that the real one lacks, and can choose the wrong order."], "caution": "The crystal's structure or ground state is in some doubt; see the notes after the results.", "structure": {"cell": {"a": 14.104, "b": 3.863, "c": 6.111, "beta": 104.62}, "sites": [["Mo", "4i", 0.2714, 0, 0.373], ["Ni", "2a", 0, 0, 0], ["Pd", "4i", 0.0916, 0, 0.4497], ["Pd", "4i", 0.1813, 0, 0.9123], ["Pd", "4i", 0.3622, 0, 0.8156], ["Pd", "4i", 0.4538, 0, 0.2664]], "relaxed_in": "r²SCAN", "starting_structure": "a calculated one from the Alexandria database"}, "values": {"is_altermagnet": false, "largest_spin_moment_within_a_sphere_μB": 1.07}, "ground_state": {"method": "r²SCAN", "program": "dft", "energy_above_hull_meV_per_atom": 54, "magnetic_order": "antiferromagnetic", "kind_of_order_is_decided_in_this_method": false}, "notes_on_the_results": {"notes": ["In the calculated order, spins are parallel out to 7.23 Å, and opposed in all of the Ni–Ni pairs at 7.31 Å and in none at 7.73 Å. The real crystal's pattern can be another.", "It isn't an altermagnet, since a translation takes one spin's atoms to the other's, which makes the two spins' bands the same at every k-point. None of the orders that were searched is one.", "The remaining notes are on the crystal's structure and ground state.", "The magnetic order is undecided, since the lowest states are too close to rank with confidence."]}}